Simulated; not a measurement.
{"formula": "Ti3RuCu2", "space_group": "P4/mmm", "property": "orbital make-up of the electronic states", "method": {"name": "r²SCAN, with Löwdin's projections of the states", "program": "our DFT code", "known_error": "In our tests on 61 crystals, our DFT code and VASP agreed within 0.05 eV on a centre and 1 point on a share nine times in ten, but another choice of orbitals often changes a share by 10 to 60% of itself, and typically moves a centre by 0.1 eV, or by 0.3 for an early metal's d and 0.7 for a metal's p."}, "notes": ["Our DFT code projects the states on free atoms' orbitals, made orthogonal by Löwdin's method, and our own script averages over energy, so counts and shares are approximate.", "A shell's centre is the mean energy of the middle 80% of its filled states, over all its element's atoms, and its marks are the means around their 10% and 90% points. Its count includes its share of the bonds, so a formally empty shell has one too.", "Energies are from the Fermi level, and states are counted down to −12 eV, or −17 for Ti 3d. A shell may have gaps between its marks, so its centre is a mean and needn't be a level. Weight in a distant band can pull a mark far out, and the centre too.", "Densities of states are of both spins, and are converged to about 5%, except beside narrow peaks and in dips. Those at the Fermi level are averaged over about 0.1 eV, so beside a steep edge they take in its tail.", "The rest of the states lies in shells that aren't named, such as most elements' outer s, or in no orbital, as between the atoms. Most metals' empty p shells aren't projected on, so their neighbours' counts and shares take in part of that weight.", "The remaining notes are on the crystal's structure and ground state.", "r²SCAN can give a metal moments that are too large, or that the real one lacks, and can choose the wrong order."], "caution": "The crystal's structure or ground state is in some doubt; see the notes after the results.", "values": {"filled_shells": {"Ti 3d": {"electrons_per_atom": 2.9, "centre_eV": -2.05, "lower_mark_eV": -4.4, "upper_mark_eV": -0.3}, "Ru 4d": {"electrons_per_atom": 7.4, "centre_eV": -3.06, "lower_mark_eV": -4.6, "upper_mark_eV": -1.7}, "Cu 3d": {"electrons_per_atom": 9.6, "centre_eV": -3.53, "lower_mark_eV": -4.3, "upper_mark_eV": -2.5}}, "states_at_the_fermi_level_per_eV_per_atom": 0.6, "mean_states_per_eV_per_atom_in_ranges_from_the_fermi_level": {"−1.5 to 0 eV": 0.7, "−0.3 to 0 eV": 0.75, "0 to 0.3 eV": 0.71, "0 to 1.5 eV": 1.15}, "shares_at_the_fermi_level_percent": {"Ti 3d": 67, "Cu 3d": 7, "Ru 4d": 5, "the rest": 20}, "states_at_the_fermi_level_per_eV_per_atom_of_its_element": {"Ti 3d": 0.81, "Ru 4d": 0.18, "Cu 3d": 0.13}}, "structure": {"cell": {"a": 3.072, "c": 9.137}, "sites": [["Ti", "1a", 0, 0, 0], ["Ti", "2g", 0, 0, 0.3334], ["Ru", "1d", 0.5, 0.5, 0.5], ["Cu", "2h", 0.5, 0.5, 0.1753]], "relaxed_in": "r²SCAN", "starting_structure": "a calculated one from the Alexandria database"}, "ground_state": {"method": "r²SCAN", "program": "our DFT code", "energy_above_hull_meV_per_atom": 56, "magnetic_order": "ferromagnetic", "kind_of_order_is_decided_in_this_method": false}, "notes_on_the_results": {"notes": ["Within 1.5 eV of the Fermi level the density of states, per eV and atom and averaged over about 0.1 eV, is highest (1.80) at +1.30 eV. Within 1.5 eV of the Fermi level it is lowest (0.52) at −1.35 eV.", "The remaining notes are on the crystal's structure and ground state.", "The magnetic order is undecided, since the lowest states are too close to rank with confidence."]}, "run_times": {"this_property": ["Our DFT code, r²SCAN single point with density of states (6 atoms, 576 k-points, 3,528-point k-mesh for the density of states, spin-polarised): 20 s on 16 vCPUs (AMD EPYC)."]}}